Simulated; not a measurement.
{"material": "amorphous Mo₅₂W₃₃B₁₅", "nominal_atomic_percent": {"B": 15.0, "Mo": 52.0, "W": 33.0}, "how_its_cells_were_made": "The learned potential PET-MAD-S 1.6 cooled 6 melts of about 100 atoms (starting temperature 4500 K) at 120 K/ps, with its pressure corrected to DFT's, to 45% of their starting temperature, and then to 300 K in a few ps. VASP, in r²SCAN at one k-point, without spin, then relaxed each glass's atoms and volume at 0 K. So fast a quench leaves more disorder than a real glass has, and the composition may really crystallise or unmix.", "cell": "Number 4 of 5. One cell's values scatter about the glass's.", "atoms_in_the_cell": {"B": 14, "Mo": 50, "W": 32}, "structure": {"method": "A learned potential's quench, relaxed in r²SCAN by VASP.", "cubic_cell_side_angstrom": 11.201, "positions_angstrom": {"B": [[7.44, 4.55, 6.1], [0.53, 10.59, 0.57], [2.16, 2.59, 0.08], [3.22, 0.47, 8.54], [0.79, 3.69, 10.9], [0.03, 8.59, 9.22], [0.96, 8.12, 4.86], [10.75, 9.25, 4.55], [6.09, 5.4, 2.92], [7.49, 6.21, 2.0], [10.41, 2.52, 5.16], [3.35, 5.92, 6.27], [5.71, 8.27, 11.13], [10.05, 10.85, 7.52]], "Mo": [[4.24, 9.48, 1.07], [9.33, 10.87, 0.33], [0.99, 1.85, 3.73], [5.41, 4.74, 9.47], [7.95, 7.84, 0.45], [9.97, 6.88, 7.76], [2.17, 9.47, 8.51], [9.76, 6.32, 2.1], [1.44, 0.51, 7.05], [10.6, 10.68, 2.66], [6.85, 2.59, 9.95], [8.81, 8.51, 3.08], [7.94, 3.96, 2.64], [3.96, 4.91, 2.55], [1.39, 6.85, 8.79], [9.72, 6.28, 10.24], [3.75, 7.13, 10.13], [6.19, 8.84, 5.04], [7.97, 0.21, 6.75], [0.32, 1.62, 0.82], [3.96, 10.39, 6.66], [8.48, 0.53, 9.17], [8.97, 9.08, 8.84], [7.17, 10.29, 1.82], [9.86, 2.83, 10.11], [9.57, 1.82, 2.98], [3.01, 7.04, 1.5], [1.75, 8.83, 11.02], [2.53, 0.26, 10.82], [5.56, 0.64, 8.58], [6.82, 2.68, 7.29], [5.21, 0.66, 0.58], [3.41, 2.11, 1.88], [10.46, 8.59, 0.26], [4.43, 9.7, 9.53], [2.9, 4.68, 8.06], [1.51, 4.04, 2.05], [8.13, 1.89, 0.79], [5.93, 7.79, 2.64], [8.2, 2.49, 5.09], [4.89, 10.62, 3.41], [8.87, 9.06, 5.96], [10.2, 6.99, 4.89], [9.66, 4.52, 6.24], [4.8, 6.45, 4.71], [10.88, 4.37, 3.98], [4.09, 2.42, 9.89], [10.23, 4.04, 1.19], [3.33, 8.57, 3.72], [2.75, 8.02, 6.16]], "W": [[6.45, 9.5, 7.62], [3.4, 1.41, 4.59], [2.95, 4.65, 10.92], [1.76, 6.29, 3.74], [5.71, 3.56, 4.58], [7.73, 6.02, 4.33], [2.23, 10.88, 2.17], [6.82, 10.12, 10.45], [7.94, 10.94, 4.15], [7.45, 6.81, 6.79], [0.8, 6.17, 0.34], [0.16, 9.04, 6.89], [5.64, 3.49, 1.01], [3.83, 2.3, 7.13], [7.83, 4.83, 0.08], [1.02, 5.83, 6.24], [10.42, 0.28, 5.35], [4.7, 7.45, 7.69], [11.19, 10.95, 9.5], [6.41, 1.59, 2.93], [0.57, 8.39, 2.63], [2.94, 4.09, 4.94], [1.62, 10.34, 4.67], [1.05, 3.03, 6.38], [10.06, 2.01, 7.56], [5.55, 6.14, 0.61], [5.75, 0.81, 5.56], [6.85, 7.08, 9.37], [8.26, 4.69, 8.48], [0.11, 4.54, 8.7], [1.46, 2.23, 9.14], [5.34, 4.91, 6.81]]}}, "density": {"method": "The volume that VASP's r²SCAN gave after the learned potential's quench.", "known_error": "Against 31 measured amorphous metals it was 3% high on average, and its root-mean-square error in a change was 9%.", "g_per_cm3": 12.8}, "resistivity": {"method": "Calculated by the Kubo–Greenwood formula, in r²SCAN without spin, by our plane-wave PAW DFT code, at 500 eV on a shifted 3×3×3 mesh. The formula's delta function is broadened to a half-width of 0.1 eV at 1/e of its height. The conductivity is averaged over the axes. The structure is VASP's relaxed one, with no thermal motion, so the temperature enters only by the Fermi function. Spin–orbit coupling, localisation beyond the cell, and a real sample's impurities, voids and surfaces are left out.", "known_error": "It narrowly missed our bar on 93 measured amorphous metals with under 40% of Mn, Fe and Co. It was about 10% low on average, and the root-mean-square error of the logarithm was 26% (32% among films), against 53% for one constant. By a split made afterwards, the 71 that are based on transition metals give 21% against 28%, with 83% of clearly different pairs in the right order, where our bar is 85%. All ten that measure over 300 µΩ cm came out at 0.4 to 0.7 of that. Only one of the 93 held nitrogen, and none was a boride or phosphide of an early transition metal.", "at_300_k_microohm_cm": 135.0, "at_other_broadenings_microohm_cm": {"0.05 eV": 145.0, "0.2 eV": 131.0, "0.4 eV": 123.0}, "notes_on_the_results": {"cautions": ["Among the checked alloys that were calculated at 100 to 200 µΩ cm, one constant did as well as this method (22%), so a small difference from another such alloy may not be real."]}}, "density_of_states": {"method": "Our sums over the same levels, in r²SCAN without spin, by our plane-wave PAW DFT code, each broadened by exp(−x²/s²) with s = 0.15 eV, and counting both spins.", "known_error": "It wasn't checked against measurements. A measured Sommerfeld coefficient is larger than the bare one, by the electrons' coupling to vibrations and spins.", "at_the_fermi_level_per_ev_and_atom": 0.61}, "run_times": ["r²SCAN ground state and Kubo–Greenwood sums in our DFT code (96 atoms): 197 s on 16 vCPUs (AMD EPYC)."]}